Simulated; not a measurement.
{"formula": "LiI·H2O", "space_group": "Pmma", "property": "orbital make-up of the electronic states", "method": {"name": "r²SCAN+rVV10, with Löwdin's projections of the states", "program": "our DFT code", "known_error": "In our tests on 61 crystals, our DFT code and VASP agreed within 0.05 eV on a centre and 1 point on a share nine times in ten, but another choice of orbitals often changes a share by 10 to 60% of itself, and typically moves a centre by 0.1 eV, or by 0.3 for an early metal's d and 0.7 for a metal's p."}, "notes": ["Our DFT code projects the states on free atoms' orbitals, made orthogonal by Löwdin's method, and our own script averages over energy, so counts and shares are approximate.", "A shell's centre is the mean energy of the middle 80% of its filled states, over all its element's atoms, and its marks are the means around their 10% and 90% points. Its count includes its share of the bonds, so a formally empty shell has one too.", "What a shell has below the lowest energy that is counted, as in the 2s bands of N, O and F, is left out, so its count can be short.", "Energies are from the valence-band top, and states are counted down to −12 eV. A shell may have gaps between its marks, so its centre is a mean and needn't be a level. Weight in a distant band can pull a mark far out, and the centre too.", "The shares of the highest filled and the lowest empty state are means over any states that are degenerate with them. Those within 0.3 eV can differ, since a flatter band nearby can outweigh that state.", "These states are calculated without spin–orbit coupling, which would split I 5p.", "The remaining notes are on the crystal's structure and ground state.", "The gap in r²SCAN+rVV10 is typically 20 to 30% too narrow, by our tests.", "With spin–orbit coupling a gap in r²SCAN+rVV10 is usually too narrow, so it needn't be nearer the real one than the gap without."], "caution": "Some of these results are doubtful; see the notes after them.", "values": {"filled_shells": {"O 2p": {"electrons_per_atom": 5.1, "centre_eV": -5.81, "lower_mark_eV": -8.8, "upper_mark_eV": -3.5}, "H 1s": {"electrons_per_atom": 0.4, "centre_eV": -8.25, "lower_mark_eV": -9.3, "upper_mark_eV": -4.4}, "I 5p": {"electrons_per_atom": 5.7, "centre_eV": -1.18, "lower_mark_eV": -2.0, "upper_mark_eV": -0.3}}, "shares_within_0.3_eV_of_the_valence_band_top_percent": {"I 5p": 98, "O 2p": 1, "the rest": 1}, "shares_within_0.3_eV_of_the_conduction_band_bottom_percent": {"H 1s": 42, "O 2p": 4, "I 5p": 2, "the rest": 51}, "shares_of_the_highest_filled_state_percent": {"I 5p": 99, "O 2p": 1}, "shares_of_the_lowest_empty_state_percent": {"H 1s": 50, "O 2p": 4, "I 5p": 2, "the rest": 44}}, "structure": {"cell": {"a": 6.273, "b": 4.313, "c": 5.595}, "sites": [["Li", "2a", 0, 0, 0], ["O", "2e", 0.25, 0, 0.234], ["H", "4k", 0.25, 0.1771, 0.343], ["I", "2f", 0.25, 0.5, 0.7431]], "relaxed_in": "r²SCAN+rVV10", "starting_structure": "a calculated one from the Materials Project"}, "ground_state": {"method": "r²SCAN+rVV10", "program": "our DFT code", "energy_above_hull_meV_per_atom": 0, "magnetic_order": "none"}, "notes_on_the_results": {"notes": ["The rest of the states lies in shells that aren't named, such as most elements' outer s, or in no orbital, as between the atoms. At the conduction-band bottom it is so large that the named shells are a poor description. Most metals' empty p shells aren't projected on, so their neighbours' counts and shares take in part of that weight."]}, "run_times": {"this_property": ["Our DFT code, r²SCAN+rVV10 single point with density of states (10 atoms, 120 k-points, 1,170-point k-mesh for the density of states): 8 s on 16 vCPUs (AMD EPYC)."]}}